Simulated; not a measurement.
{"molecule": "B(vinyl)3", "what": "The cross section and rate for the ionisation of trivinylborane by electrons, with its polarisability, in the gas", "formula": "C6H9B", "ligands": {"vinyl": "vinyl"}, "about": "Each species is calculated as one molecule in vacuum, in its lowest form found. Molecules are chosen to fill series, and some have never been made.", "series": ["The ions of M(vinyl)3, in the gas", "The ions of BX3, in the gas", "The ions of BH₃₋ₙ(vinyl)ₙ, in the gas", "The ions of B(vinyl)ₙ, in the gas", "The ions of B(vinyl)₃₋ₙClₙ, in the gas"], "method": {"structure": "The lowest form found of the neutral, a singlet, from starts that the learned potential OrbMol-v2 proposed. It was relaxed in ωB97X-D3(BJ), in PySCF.", "cross_section": "The binary-encounter-Bethe (BEB) model of Kim and Rudd (Phys. Rev. A 50, 3954), a formula with no fitted constant, on the binding and kinetic energies of Hartree–Fock orbitals from PySCF 2.15.1. Those are in def2-TZVP. The level with the largest share (99%) of the orbital that ωB97X-D3(BJ)'s ion lacks is moved to ωB97M-V's vertical ionisation energy, as is any that lies above that, and the others keep Hartree–Fock's energies, which are often too deep. The rates depend strongly on those levels, so they're rougher than the peak. It's the total over all the ions that a collision gives, but leaves out excitation followed by autoionisation. Orbitals of like energies are listed together.", "on_G₀W₀'s_levels": "The same sum, on ωB97X-D3(BJ)'s orbitals in that basis, with their binding energies from PySCF's G₀W₀ (density-fitted, by analytic continuation), and with no level moved. Each estimates a band of the photoelectron spectrum, without spin–orbit coupling, though beyond about 20 eV a real band often breaks up into satellites. Levels that DFT puts deeper than 40 eV only keep DFT's energies, and are marked so. A level's make-up is Löwdin's, in the free atoms' orbitals.", "dipole_and_polarisability": "ωB97M-V without its VV10 term, in PySCF, with all electrons in x2c-TZVPPall and diffuse functions. The polarisability is the electronic part alone, from the dipole in small static fields."}, "checks_against_measurements": ["On 13 measured peak cross sections of main-group molecules (etchants, CO2 and halides of Si, Ga, Ge and Sn), BEB on Hartree–Fock's levels is off by a mean of 1.54 Å² (20.6%), and it misses the limits that were set beforehand (20% in values, 50% in their differences, and 85% of those with the right sign). Its mean signed error is -9.8%, and its largest is 3.71 Å². Its differences between related molecules are 38% off, and 10 of the 11 that are clearly not zero have the right sign. On those 13, BEB on G₀W₀'s levels is off by 22.7%, and misses the limits too. On 7 more (alcohols, oxides of nitrogen and C2H2), which are too few to judge, the two are off by 12.5% and 20.6%, or 16.1% and 19.5% with a rough value for SiMe4.", "The rates, and the cross sections away from the peak, aren't checked.", "On 240 measured photoelectron bands up to 20 eV, of 50 small closed-shell molecules with no metal (matched in order), G₀W₀ is off by a mean of 0.24 eV (1.6%) and at most 1.0 eV, which passes the limit of 3% that was set beforehand. On 58 measured first bands of closed shells, many with heavy atoms, G₀W₀ is off by a mean of 0.15 eV (1.3%) and at most 0.5 eV, which passes the limit of 3% that was set beforehand. Radicals' aren't checked.", "On 16 measured polarisabilities (of hydrides, halides, three metallocenes and OsO4), ωB97M-V is off by a mean of 0.31 Å³ (3.6%), which passes the limit of 6% that was set beforehand, as do its trends. It had no case like this one, so this counts as unchecked."], "vertical_ionisation_energy_eV": {"ωB97M-V": 9.78, "PBE0-D3(BJ)": 9.45, "r²SCAN-D4": 9.29, "B2GP-PLYP-D3(BJ)": 9.71, "CCSD(T)": 10.03}, "Hartree–Fock_orbitals_[binding_eV,kinetic_eV,electrons]": [[9.9, 26.4, 4, "moved to the ionisation energy"], [11.2, 22.9, 2], [12.2, 33.7, 4], [14.4, 28.7, 2], [15.0, 34.3, 4], [15.8, 34.4, 2], [17.4, 26.9, 4], [17.9, 30.2, 2], [21.1, 33.3, 4], [22.1, 35.2, 2], [27.8, 40.9, 4], [28.5, 38.6, 2], [206.4, 296.6, 2], [305.4, 435.9, 12]], "BEB_cross_section_Å²": {"10 eV": 0.0675, "12 eV": 0.798, "15 eV": 2.52, "20 eV": 5.92, "30 eV": 11.1, "50 eV": 15.4, "70 eV": 16.2, "100 eV": 15.7, "200 eV": 12.3, "500 eV": 7.14, "1000 eV": 4.31}, "its_peak": {"eV": 72, "Å²": 16.2}, "BEB_rate_coefficient_for_Maxwellian_electrons_m³_per_s": {"kT = 2 eV": {"value": 4.3e-16, "with_the_methods'_highest_and_lowest_ionisation_energies": [3.9e-16, 5.5e-16]}, "kT = 3 eV": {"value": 3.4e-15, "with_the_methods'_highest_and_lowest_ionisation_energies": [3.2e-15, 4e-15]}, "kT = 5 eV": {"value": 2.2e-14, "with_the_methods'_highest_and_lowest_ionisation_energies": [2.1e-14, 2.4e-14]}, "kT = 10 eV": {"value": 1.1e-13, "with_the_methods'_highest_and_lowest_ionisation_energies": [1.1e-13, 1.2e-13]}}, "on_G₀W₀'s_levels": {"G₀W₀_levels_[binding_eV,kinetic_eV,electrons,make-up]": [[10.0, 28.5, 4, "98% C 2p"], [11.2, 24.6, 2, "83% C 2p"], [11.2, 34.4, 4, "55% C 2p, 26% H 1s"], [13.5, 29.2, 2, "51% C 2p, 42% H 1s"], [13.8, 34.8, 4, "65% C 2p, 25% H 1s"], [14.5, 35.6, 2, "71% C 2p, 23% H 1s"], [16.0, 27.5, 4, "66% C 2p, 24% H 1s"], [16.3, 30.4, 2, "66% C 2p, 21% H 1s"], [19.0, 34.0, 4, "32% C 2s, 30% C 2p"], [19.6, 36.1, 2, "33% C 2p, 31% C 2s"], [24.0, 41.6, 4, "62% C 2s"], [24.5, 39.1, 2, "65% C 2s"], [186.0, 296.1, 2, "99% B 1s", "DFT's"], [279.5, 435.4, 12, "99% C 1s", "DFT's"]], "BEB_cross_section_Å²": {"10 eV": 0.0108, "12 eV": 0.836, "15 eV": 2.85, "20 eV": 6.79, "30 eV": 12.6, "50 eV": 17.1, "70 eV": 17.9, "100 eV": 17.2, "200 eV": 13.4, "500 eV": 7.75, "1000 eV": 4.67}, "its_peak": {"eV": 70, "Å²": 17.9}, "BEB_rate_coefficient_for_Maxwellian_electrons_m³_per_s": {"kT = 2 eV": 4.6e-16, "kT = 3 eV": 3.8e-15, "kT = 5 eV": 2.5e-14, "kT = 10 eV": 1.3e-13}, "agreement": "Its first level, at 9.96 eV, is 2% above ωB97M-V's vertical ionisation energy. Its peak is 10% above that on Hartree–Fock's levels, and its rate at kT = 3 eV is 10% above theirs."}, "in_ωB97M-V": {"dipole_moment_D": 0.19, "mean_polarisability_Å³": 14.0}, "atoms_in_ωB97X-D3(BJ)_Å": "B 0.000 0.000 0.000; C 2.125 0.471 -1.353; C 1.270 -0.413 -0.815; H 1.967 1.552 -1.268; H 3.027 0.160 -1.893; H 1.515 -1.475 -0.945; C -0.288 -2.293 1.107; C -0.773 -1.071 0.838; H 0.686 -2.624 0.729; H -0.833 -3.017 1.726; H -1.754 -0.826 1.266; C -1.407 1.972 0.836; C -0.491 1.485 -0.016; H -1.884 1.340 1.593; H -1.715 3.025 0.827; H -0.060 2.196 -0.733", "run_times": ["ωB97X-D3(BJ) relaxations of a neutral species, with its vibrations, and its single points in four functionals and with spin–orbit coupling, and its ions at that structure, its Hartree–Fock orbitals and its dipole in small fields, in PySCF (16 atoms): 459 s on 8 vCPUs (Intel Xeon).", "ωB97X-D3(BJ) single points of a neutral and its cation, with the neutral's Hartree–Fock orbitals and G0W0 levels, in PySCF (16 atoms): 70 s on 4 vCPUs (AMD EPYC)."]}